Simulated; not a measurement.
{"formula": "ScFe2", "space_group": "P6_3/mmc", "property": "magnetic ground state among collinear orders", "method": {"name": "r²SCAN", "program": "dft", "known_error": "On metals of V to Ni other than oxides and halides in our tests, it told rightly whether a magnet has a net moment or is an antiferromagnet in 82 of 96, made strong magnets' net moments 14% too large on average, and gave moments to 13 of 22 that have no magnetic order. Its competing phases and elements may have used one too. Put on one zero, their energies agreed within 0.13 meV per atom in nine of ten, but about one magnetic run in fifty ended in another state."}, "notes": ["The moments are spins alone, and a site's is that within a sphere whose radius is about 0.4 of its atom's shortest bond.", "A label such as Fe1 counts that element's sites, in the structure's order.", "Moments that are too large can reverse the polarisation's sign, as they do in iron.", "r²SCAN puts the magnetic metals Cr, Fe and Co too low in energy beside many of their compounds, so one that has been made can seem unstable, most of all where that element is among its competing phases.", "In our tests r²SCAN made most magnetic metals' net moments too large, a few by over half. A weak moment can be several times too large, and even a large one may not be real."], "caution": "Some of these results are doubtful; see the notes after them.", "values": {"magnetic_order": "ferrimagnetic", "kind_of_order_is_decided_in_this_method": true, "net_moment_μB_per_formula_unit": 3.43, "magnetisation_T": 0.91, "site_moments_μB": {"Sc": -0.73, "Fe1": 2.49, "Fe2": 2.49}, "spin_polarisation_at_fermi_level_percent": -50, "list_of_orders": [{"order": "parallel spins on Fe1 and Fe2 with Sc opposed", "energy_meV_per_magnetic_atom": 0}, {"order": "spins opposed in none of the Fe1–Fe2 pairs at 2.49 Å and 1/3 of the Fe2–Fe2 pairs at 2.49 Å", "energy_meV_per_magnetic_atom": 118}, {"order": "spins opposed in half of the Fe1–Fe2 pairs at 2.49 Å and none of the Fe2–Fe2 pairs at 2.49 Å", "energy_meV_per_magnetic_atom": 154}, {"order": "spins opposed in all of the Fe1–Fe2 pairs at 2.49 Å and none of the Fe2–Fe2 pairs at 2.49 Å", "energy_meV_per_magnetic_atom": 258}]}, "measured": ["The measured magnetic order is ferromagnetic, at 4.2 K, by magnetometry (Sankar and Wallace, AIP Conference Proceedings, 1976).", "The measured net moment is 2.9 μB per formula unit, at 4.2 K, by magnetometry (Sankar and Wallace, AIP Conference Proceedings, 1976).", "Another published value of the net moment is 2.32 μB per formula unit, at 4 K, from magnetisation isotherms, on a powder (El Bidaoui et al., Journal of Alloys and Compounds, 2024).", "A real order can be non-collinear, or repeat over a longer distance than any of the few arrangements that are calculated.", "A measured moment includes the orbital part, which a calculation without spin–orbit coupling leaves out.", "Measured: net moment 0.967 μB/atom (at 4.2 K, by magnetometry).", "Measured: net moment 0.773 μB/atom (at 4 K, from magnetisation isotherms, on a powder)."], "structure": {"cell": {"a": 4.989, "c": 8.134}, "sites": [["Sc", "4f", "1/3", "2/3", 0.0631], ["Fe", "2a", 0, 0, 0], ["Fe", "6h", 0.8331, 0.6662, 0.25]], "relaxed_in": "r²SCAN", "starting_structure": "a calculated one from the Materials Project"}, "ground_state": {"method": "r²SCAN", "program": "dft", "energy_above_hull_meV_per_atom": 18}, "notes_on_the_results": {"notes": ["By their coarse meshes of k-points, the list's energies can be several meV off.", "The polarisation is averaged over about 0.1 eV, and is negative since it favours the minority spin.", "The crystal lies 18 meV per atom above another structure of this formula, a measured one (COD 1523284) in space group Fd-3m.", "This is the lowest state found from 12 collinear starts. The list's distances and energies, per Fe, are from rougher runs with fewer k-points, on the structure relaxed from parallel spins. With the two compared states relaxed and with the full k-points, the best other state whose large spins aren't parallel lies 102 meV per Fe higher. The list leaves out further states, from +189 up."]}}